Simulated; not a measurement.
{"series": "The Fe vacancy on FeSi2 (α phase, with no vacancies)", "what_changes": "the face", "about": "These values are gathered from the members' own records, and the series may have further members that aren't given here. A pair of members is compared in the methods that have both. The methods disagree on it if two put it in opposite orders, each by more than any stated margin, and it's otherwise too close to tell if one is within that margin. Signs are counted likewise. A percentage is null where the mean size is within the margin. Agreement between methods doesn't show that they're right.", "quantities": [{"quantity": "its migration barrier in the easiest direction, in eV", "methods_and_checks": ["Plane-wave DFT, on the structures of each member's meta-GGA, which began from a learned potential's search. PBEsol and RPBE are single points. A migration barrier is the highest saddle of the lowest route found on which the defect advances without end, over the lowest form that has the same atoms, which needn't lie on that route. The faces are bare and relaxed, and are ideal cuts unless a note says otherwise. A plane's energy here is the mean of an ideal cut's two sides, so a single face of another plane can be lower. This method missed its lab check. The main method differed from 11 measured barriers of a metal's own adatom, on faces of Al, Cu, Ir, Rh and W, by 22% on average (9 too high), and gave no value for 1 more. Our limit for passing is 20%. Vacancies, formation energies and compounds' faces are unchecked."], "members": [{"member": "(100), in a rearranged cut"}, {"member": "(101)"}]}, {"quantity": "its activation energy in the easiest direction, with its effective formation from the bulk at the exact composition, in eV", "methods_and_checks": ["Plane-wave DFT, on the structures of each member's meta-GGA, which began from a learned potential's search. PBEsol and RPBE are single points. A migration barrier is the highest saddle of the lowest route found on which the defect advances without end, over the lowest form that has the same atoms, which needn't lie on that route. The faces are bare and relaxed, and are ideal cuts unless a note says otherwise. A plane's energy here is the mean of an ideal cut's two sides, so a single face of another plane can be lower. This method missed its lab check. The main method differed from 11 measured barriers of a metal's own adatom, on faces of Al, Cu, Ir, Rh and W, by 22% on average (9 too high), and gave no value for 1 more. Our limit for passing is 20%. Vacancies, formation energies and compounds' faces are unchecked."], "members": [{"member": "(100), in a rearranged cut"}, {"member": "(101)"}]}]}